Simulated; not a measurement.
{"formula": "Sc2CuSe", "space_group": "Cmcm", "property": "relaxed structure and formation energy", "method": {"name": "r²SCAN", "program": "dft", "known_error": "On compounds other than oxides and halides in our tests, it missed measured formation enthalpies by 0.06 eV per atom and volumes by 1.6% on average. Its competing phases and elements may have used any of our builds. Put on one zero, their energies agreed within 0.13 meV per atom in nine of ten, but about one magnetic run in fifty ended in another state."}, "notes": ["A learned potential took the relaxation's first steps, and DFT finished it. No distortion of lower symmetry was looked for, except any that an order of spins or orbitals brings, so the crystal may be unstable against one.", "The hull is built from a list of measured and predicted phases of these elements, in the same method. Most of those were relaxed by a learned potential and then loosely by DFT, which in a few left the potential's cell as it was.", "In our tests the cohesive energies of 22 transition metals missed by 0.4 eV per atom on average, and a compound carries its elements' errors in proportion.", "The states at the Fermi level are averaged over about 0.1 eV.", "A label such as Sc1 counts that element's sites, in the structure's order.", "The formation energy is relative to hcp Sc (ferromagnetic in r²SCAN, unlike the real metal; the moments lower that metal by about 40 meV per Sc atom), fcc Cu and trigonal Se.", "Our list of phases has no other structure of this formula, so none was compared."], "structure": {"cell": {"a": 3.73, "b": 21.272, "c": 3.852}, "sites": [["Sc", "4c", 0, 0.0648, 0.25], ["Sc", "4c", 0, 0.3253, 0.25], ["Cu", "4c", 0, 0.4602, 0.25], ["Se", "4c", 0, 0.1929, 0.25]], "relaxed_in": "r²SCAN", "before_relaxation": {"source": "a calculated one from the Alexandria database", "space_group": "Cmcm", "cell": {"a": 3.754, "b": 21.356, "c": 3.867}, "sites": [["Sc", "4c", 0, 0.0655, 0.25], ["Sc", "4c", 0, 0.3237, 0.25], ["Cu", "4c", 0, 0.4601, 0.25], ["Se", "4c", 0, 0.1929, 0.25]]}}, "values": {"formation_energy_eV_per_atom": -1.034, "energy_above_hull_meV_per_atom": 18, "cohesive_energy_eV_per_atom": 4.65, "band_gap_eV": 0.0, "states_at_fermi_level_per_eV_per_atom": 0.53, "unenhanced_sommerfeld_coefficient_mJ_per_K2_per_mol_of_atoms": 1.26, "density_g_per_cm3": 5.05, "volume_Å3_per_atom": 19.1, "magnetic_order": "none", "dimensions_of_bonding": 3, "is_polar": false, "nearest_neighbours_Å": {"Cu–Cu": 2.56, "Sc–Se": 2.71}, "neighbours": {"Sc1": "1 Se at 2.72 Å, 6 Cu (4 at 2.73 and 2 at 2.90 Å) and 6 Sc (2 at 3.36 and 4 at 3.56 Å)", "Sc2": "5 Se (4 at 2.71 and 1 at 2.82 Å), 1 Cu at 2.87 Å and 4 Sc at 3.56 Å", "Cu": "2 Cu at 2.56 Å and 7 Sc (4 at 2.73, 1 at 2.87 and 2 at 2.90 Å)", "Se": "6 Sc (4 at 2.71, 1 at 2.72 and 1 at 2.82 Å) [SeSc₆ octahedron, angles 82 to 98°]"}, "lowest_mixture_of_other_formulas": [{"formula": "ScCu", "space_group": "Pm-3m", "share_of_atoms": 0.5, "formation_energy_eV_per_atom": -0.27, "structure_is_from": "the Materials Project"}, {"formula": "ScSe", "space_group": "P6_3/mmc", "share_of_atoms": 0.5, "formation_energy_eV_per_atom": -1.836, "structure_is_by_analogy": true}], "energy_above_that_mixture_meV_per_atom": 18}, "notes_on_the_results": {"notes": ["Through its 1 Se, Sc1 shares corners with 5 Sc (Sc–Se–Sc 82 to 180°). Through its 5 Se, Sc2 shares edges with 8 Sc, and corners with 9 Sc (Sc–Se–Sc 82 to 180°). That count leaves out Cu.", "The ScSe in the mixture lies 33 meV per atom below a measured form, which is in space group Fm-3m (COD 1537916).", "The relaxed crystal is itself among the listed phases, one from Alexandria.", "No lower state came from starting with parallel or opposed spins."]}, "run_times": {"relaxation_and_ground_state": ["The learned potential PET-MAD, first guess at the structure, which DFT may not use (8 atoms): 17 s on 4 vCPUs (Intel Xeon).", "r²SCAN single point, 12 runs: from 7 s (8 atoms, 200 k-points, light settings) to 68 s (8 atoms, 640 k-points) on 4 vCPUs, summing to 5.9 min.", "r²SCAN single point (16 atoms, 120 k-points, spin-polarised, light settings): 36 s on 16 vCPUs (AMD EPYC).", "r²SCAN relaxation, 2 runs (8 atoms): 19 s (240 k-points, 7 steps) and 22 s (640 k-points, 4 steps) on 4 vCPUs (AMD EPYC 9R45).", "r²SCAN single point with band energies (8 atoms, 384 k-points, bands at 280 k-points): 29 s on 4 vCPUs (Intel Xeon 6975P-C).", "Together these used 39 vCPU-minutes."]}}